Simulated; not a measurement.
{"formula": "InTaSe2", "space_group": "P-6m2", "property": "optical response and colour of a metal", "method": {"name": "r²SCAN", "program": "dft", "known_error": "In our tests on 21 metals, its reflectance near 633 nm missed the measured one by 4 percentage points in the median, but by 19 to 28 in copper, TiN and AuAl₂, and in an earlier test by 38 in VN."}, "notes": ["The spectrum is that of independent particles, without local fields or spin–orbit coupling. The free electrons' damping isn't calculated, but taken as 0.1 eV. The transitions between bands are smeared by 0.1 eV, and their lifetimes, which would smooth peaks and dips, are left out.", "A reflectance is a flat surface's at normal incidence, and the colour is that of its mirror reflection in daylight. They and ε are means over polarisations. The film is free-standing and has that mean ε, and the sunlight is AM1.5G. The sphere is far smaller than the wavelength, and a value for a range is a mean over photon energy. The dip is the lowest clear local minimum from 390 to 750 nm, and its place is only rough.", "The lowest plasmon is taken as the first energy at which ε₁ rises through zero with an ε₂ under 2, or under 5 if that zero is sharp. The strongest peak of energy loss can lie far higher. Over 8 eV ε₁ often grazes zero, so the plasmon can be many eV wide, and another zero could have counted. Its energy hasn't been tested against measurement.", "The remaining notes are on the crystal's structure and ground state.", "A crystal with this formula and space group has been made, but this one began from another, predicted structure, and needn't have the same arrangement of atoms."], "values": {"unscreened_plasma_energy_of_free_electrons_eV": 2.48, "least_unscreened_plasma_energy_over_polarisations_eV": 2.33, "polarisation_of_plasmon_and_onset": "none, as they are those of the mean ε", "lowest_plasmon_eV": 18.86, "interband_onset_eV": null, "reflectance_percent": {"450 nm": 45, "550 nm": 34, "633 nm": 33, "650 nm": 34}, "permittivity_at_633_nm": {"ε1": 5.7, "ε2": 7.5}, "dip_in_reflectance": {"wavelength_nm": 590, "reflectance_percent": 33}, "interband_ε2": {"0.5 eV": 33, "0.75 eV": 24, "1 eV": 20, "1.25 eV": 13, "1.5 eV": 15, "2 eV": 7.2, "3 eV": 13, "5 eV": 13}, "colour_CIELAB": {"L*": 66, "a*": 1, "b*": -12, "C*": 12}, "sunlight_absorbed_by_an_opaque_piece_percent": 57, "daylight_through_a_10_nm_film_percent": 45, "width_of_hyperbolic_range_eV": 0.0, "absorption_of_a_small_sphere_in_water_um2_per_um3": {"400 to 700 nm": 11, "700 to 1350 nm": 6.9}, "mean_interband_ε2_from_800_to_2500_nm": 20}, "structure": {"cell": {"a": 3.461, "c": 8.775}, "sites": [["In", "1a", 0, 0, 0], ["Ta", "1b", 0, 0, 0.5], ["Se", "2h", "1/3", "2/3", 0.3103]], "relaxed_in": "r²SCAN", "starting_structure": "a calculated one from the Materials Project"}, "ground_state": {"method": "r²SCAN", "program": "dft", "energy_above_hull_meV_per_atom": 24, "magnetic_order": "none"}, "notes_on_the_results": {"notes": ["The free electrons' plasma energy is 2.48 eV (2.6 across c and 2.3 along c). The mean ε₁ first rises through zero at 0.40 eV, but with an ε₂ of 38 that is too damped to count as a plasmon. The lowest zero that is sharp, or has little loss, is the plasmon at 18.86 eV.", "Up to 8 eV, the mean ε₂ of the transitions between bands has local peaks of 34 at 0.5 eV, 15 at 2.8 eV and 14 at 4.8 eV. It is already over 1 at 0.3 eV, the lowest energy that is looked at, so no onset is given. A clear window, in which it stays under 1 just above the plasmon, is looked for only where the plasmon lies under 5 eV.", "At 633 nm, depending on the polarisation, it reflects 36% across c and 28% along c, a contrast of 8 points.", "Between 0.5 and 5 eV, a small sphere of it in water absorbs with its most prominent peak at 3.60 eV, where its cross-section for each volume is 28 μm² per μm³ and ε is 1.7 + 8.7i for the polarisation that absorbs most. By 5 eV that cross-section has risen further, to 41. The sphere's plasmon needs ε₁ near −3.5 and a small ε₂.", "From 4.80 eV to 5.75 eV, ε₁ is negative for one polarisation and positive for another, and that is the widest of several such stretches. But to count as hyperbolic it has to be larger in size than ε₂ in both, and no such range is 0.05 eV wide. Within that stretch it comes nearest at 5.36 eV, where ε is −2.2 + 8.5i across c and 3.4 + 13i along c.", "The remaining notes are on the crystal's structure and ground state.", "The crystal lies 24 meV per atom above another structure of this formula, one from the Materials Project in space group P-6m2 too but with its atoms arranged differently."]}, "run_times": {"this_property": ["r²SCAN single point with independent-particle optics (4 atoms, 845 k-points, 62 bands, k·p interpolation between the k-points): 47 s on 4 vCPUs (Intel Xeon)."]}}